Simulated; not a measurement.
{"formula": "Sr2Au3In5", "space_group": "Cmc2_1", "property": "orbital make-up of the electronic states", "method": {"name": "r²SCAN, with Löwdin's projections of the states", "program": "our DFT code", "known_error": "In our tests on 61 crystals, our DFT code and VASP agreed within 0.05 eV on a centre and 1 point on a share nine times in ten, but another choice of orbitals often changes a share by 10 to 60% of itself, and typically moves a centre by 0.1 eV, or by 0.3 for an early metal's d and 0.7 for a metal's p."}, "notes": ["Our DFT code projects the states on free atoms' orbitals, made orthogonal by Löwdin's method, and our own script averages over energy, so counts and shares are approximate.", "A shell's centre is the mean energy of the middle 80% of its filled states, over all its element's atoms, and its marks are the means around their 10% and 90% points. Its count includes its share of the bonds, so a formally empty shell has one too.", "Energies are from the Fermi level, and states are counted down to −12 eV, or −17 for In 5s and In 5p. A shell may have gaps between its marks, so its centre is a mean and needn't be a level. Weight in a distant band can pull a mark far out, and the centre too.", "Densities of states are of both spins, and are converged to about 5%, except beside narrow peaks and in dips. Those at the Fermi level are averaged over about 0.1 eV, so beside a steep edge they take in its tail.", "The rest of the states lies in shells that aren't named, such as most elements' outer s, or in no orbital, as between the atoms. Most metals' empty p shells aren't projected on, so their neighbours' counts and shares take in part of that weight.", "The empty d shell of Sr is projected on for the shares, and not for the counts.", "The d shell of Sr is wide enough to take in part of the neighbours' states, so its weight at the Fermi level can be too high.", "These states are calculated without spin–orbit coupling, which would split Au 5d and In 5p."], "structure": {"cell": {"a": 4.738, "b": 27.347, "c": 7.56}, "sites": [["Sr", "4a", 0, 0.019, 0], ["Sr", "4a", 0, 0.3247, 0.0479], ["Au", "4a", 0, 0.1087, 0.7396], ["Au", "4a", 0, 0.2737, 0.5563], ["Au", "4a", 0, 0.4516, 0.791], ["In", "4a", 0, 0.1007, 0.3521], ["In", "4a", 0, 0.2079, 0.2548], ["In", "4a", 0, 0.2063, 0.8525], ["In", "4a", 0, 0.377, 0.5124], ["In", "4a", 0, 0.4467, 0.1759]], "relaxed_in": "r²SCAN", "starting_structure": "a calculated one from the Alexandria database"}, "values": {"filled_shells": {"Au 5d": {"electrons_per_atom": 9.6, "centre_eV": -4.88, "lower_mark_eV": -5.7, "upper_mark_eV": -4.0}, "In 5s": {"electrons_per_atom": 1.4, "centre_eV": -5.37, "lower_mark_eV": -8.1, "upper_mark_eV": -1.5}, "In 5p": {"electrons_per_atom": 2.3, "centre_eV": -2.79, "lower_mark_eV": -6.7, "upper_mark_eV": -0.4}}, "states_at_the_fermi_level_per_eV_per_atom": 0.39, "mean_states_per_eV_per_atom_in_ranges_from_the_fermi_level": {"−1.5 to 0 eV": 0.43, "−0.3 to 0 eV": 0.41, "0 to 0.3 eV": 0.35, "0 to 1.5 eV": 0.3}, "shares_at_the_fermi_level_percent": {"In 5p": 55, "Sr 4d": 21, "In 5s": 8, "Au 5d": 5, "the rest": 9}, "states_at_the_fermi_level_per_eV_per_atom_of_its_element": {"Sr 4d": 0.41, "Au 5d": 0.069, "In 5s": 0.065, "In 5p": 0.43}}, "ground_state": {"method": "r²SCAN", "program": "our DFT code", "energy_above_hull_meV_per_atom": 13, "magnetic_order": "none"}, "notes_on_the_results": {"notes": ["Within 1.5 eV of the Fermi level the density of states, per eV and atom and averaged over about 0.1 eV, is highest (0.49) at −0.70 eV. It stays above half of that from −2.28 to +0.83 eV, which reaches beyond those 1.5 eV. Within 1.5 eV of the Fermi level it is lowest (0.23) at +0.90 eV."]}, "run_times": {"this_property": ["Our DFT code, r²SCAN single point with density of states, 2 runs (20 atoms, 320 k-points, 1,764-point k-mesh for the density of states): 4.4 to 4.7 min each on 16 vCPUs (AMD EPYC).", "Of these, the runs added for the analysis of the shells (methods run: r²SCAN) used 76 vCPU-minutes.", "Of these, the runs added for the analysis of the Fermi level (methods run: r²SCAN) used 70 vCPU-minutes.", "A calculation may also rest on runs that weren't added for it."]}}